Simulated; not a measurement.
{"film": "amorphous ZrO₂", "guest": "La", "charge": "+3", "method": "Plane-wave PAW DFT in our DFT code, at Γ, in fixed periodic cells with one added atom of the guest. Many starts were proposed by a learned potential, and r²SCAN found every structure here, with a cutoff of 330 eV, coarse grids and a held total spin. Energies are single points at those structures, with a free spin and the program's search for lower electronic states, in r²SCAN, r²SCAN+rVV10 and PBEsol at 570 eV, and in HSE06 and DD-PBE0 at 510 eV. (The cutoffs are smooth, and the program's warnings quote their upper ends, 10% higher.) Another method may prefer another site, spin or path than r²SCAN's. DD-PBE0 is PBE0 with 1/ε∞ of exact exchange, here 0.22. A full shell with a wide gap was tested for a magnetic state only in r²SCAN. There is no spin–orbit coupling, and no thermal or zero-point term. A cell's highest filled and lowest empty Kohn–Sham levels are given where they lie at the guest, shifted for its images, which can put them outside the gap.", "cells": "The film is modelled by 6 periodic cells, with no surface, which were chosen from 12 for a low energy and a wide gap. First the learned potential PET-MAD-S 1.6 quenched them from the melt at a median rate of about 70 K/ps, with springs to keep hot anions from pairing. r²SCAN, in an earlier build of our DFT code, then aged each by keeping whichever of over 100 local disturbances lowered it, and r²SCAN+rVV10 relaxed it to zero stress. This record uses 3 of them.", "check_against_measurements": "This film and charge haven't been checked. In the method's main check, which it missed, singly charged ions' barriers in SiO₂ and As₂Se₃ were about a quarter too low. Six looser comparisons were from 56% too low to 31% too high, and four disputed or doubtful measurements were missed by factors of 2 to 9.", "known_errors": "Cells' barriers scatter by a median 21% of their mean. A missed chain leaves a barrier too high, and a missed site too low. Searched twice as hard from another seed, 11 barriers under 2.8 eV moved by a mean of 7% (37% at worst). Higher ones are usually too high: 11 moved by a mean of 12% (39% at worst), mostly downwards. The RPA, at r²SCAN's structures, differed from 113 full shells' barriers by a mean of 4%, and VASP's r²SCAN from 14 barriers by 1%. In cells four times as large, 9 barriers at charge +1 moved by a mean of 1.4%, and 3 other saddles weren't found again. Real films have rarer and deeper traps, and other defects, than a few small cells do.", "film_alone": {"atoms_in_a_cell": {"O": 72, "Zr": 36}, "density_g_per_cm3": 5.51, "r²SCAN_permittivity_at_Γ_as_a_median_of_three_cells": {"static": 21.48, "optical": 4.61}, "gap_at_Γ_eV": {"r²SCAN": 4.1, "r²SCAN+rVV10": 4.09, "PBEsol": 3.59, "HSE06": 5.17, "DD-PBE0": 5.66}}, "definitions": "A cell's barrier is the highest top on the lowest chain of hops found that takes the guest from its lowest site to a site at least 10 Å away, and counts from the lowest site. The search, in r²SCAN, pulled the guest from the low sites in many directions, ran elastic bands between some of them, converged the saddles that mattered, and relaxed to both sides of each. The other methods were run only at the first site and r²SCAN's one or two highest tops, so they can miss their own highest. It's that atom's own barrier, with no field and no other defect. The charge is the whole cell's, and the barrier has no correction for its images. The film's strain energy is that of its atoms as they stand, with the guest taken away, over the untouched film. Its lasting change compares the last site with the first, each emptied and relaxed. Two of the film's atoms count as bonded up to 0.33 Å over their covalent radii's sum, unless both are Si, Ge, B or P and they share two or more N, O or C neighbours. A bond is listed as broken or made only if their distance also changes by over 0.5 Å, and a metal's contacts with metals, Si or Ge aren't listed.", "this_charge's_mean_energy_over_the_stablest_at_mid-gap_eV": {"r²SCAN": 0.0, "HSE06": 0.0}, "methods_spread_percent_of_r²SCAN's": 9, "methods_agree_on_the_cells'_order": true, "rates": {"about": "log₁₀ of the rate a second of such a move, from each method's mean barrier, with an assumed prefactor of 10¹³ a second, no field, and the film and the charge unchanged. An error of 0.2 eV is 1.5 powers of ten at 400 °C.", "100 °C": {"r²SCAN": -68.7, "r²SCAN+rVV10": -68.7, "PBEsol": -62.5, "HSE06": -69.7, "DD-PBE0": -69.3, "r²SCAN's_slowest_and_fastest_cells": [-76.6, -57.5]}, "400 °C": {"r²SCAN": -32.3, "r²SCAN+rVV10": -32.3, "PBEsol": -28.9, "HSE06": -32.8, "DD-PBE0": -32.6, "r²SCAN's_slowest_and_fastest_cells": [-36.7, -26.1]}}, "by_cell": {"cell 1": {"search": "5 paths that a learned potential proposed, 216 pulls and 8 bands met 117 sites and 30 converged saddles, in 10,948 force calls, of which the last 4,874 gained little or nothing.", "r²SCAN": {"first_site": {"film's_bonds_changed": {"broken": {"Zr–O": 19}, "made": {"Zr–O": 18}}, "neighbours_Å": "O 2.36, O 2.38, O 2.42, O 2.42, O 2.51, O 2.67, O 2.68, O 2.79, O 2.91", "guest's_Bader_charge_e": 2.18, "cell's_moment_μB": 0, "film's_strain_energy_eV": 4.79, "atoms_within_3.6_Å_of_the_guest_xyz": "O 2.20 0.21 0.83; O -1.97 1.22 0.55; O 0.46 2.15 -0.99; O -0.88 0.31 -2.24; O 1.02 -2.11 -0.90; O -1.75 -1.91 -0.66; O 0.43 -0.32 2.62; O 1.88 0.16 -2.06; O 0.47 2.45 1.50; Zr 2.21 -1.39 2.16; Zr -1.31 2.51 -1.88; Zr -2.72 -0.61 -2.27"}, "highest_top": {"distance_from_the_lowest_site_Å": 2.1, "film's_bonds_changed_since_then": {"broken": {"Zr–O": 12}, "made": {"Zr–O": 14}}, "neighbours_Å": "O 2.26, O 2.29, O 2.38, O 2.42, O 2.42, O 2.56, O 2.96, O 3.17", "guest's_Bader_charge_e": 2.1, "cell's_moment_μB": 0, "film's_strain_energy_eV": 7.97, "atoms_within_3.6_Å_of_the_guest_xyz": "O -2.13 -0.28 -0.72; O 2.14 -0.76 -0.30; O -1.17 1.84 0.96; O -0.10 -2.27 0.83; O 1.05 0.06 2.18; O 1.72 1.86 -0.38; O 0.01 -1.83 -2.33; Zr 2.72 0.60 1.09; O 1.28 0.40 -2.87; Zr -2.36 2.05 -0.62; Zr 1.63 -2.74 -0.30; O -1.71 1.46 -2.46; Zr -1.78 -0.69 -2.79"}, "hops": [{"top_eV": 2.28, "neighbours_at_the_top_Å": "O 2.31, O 2.39, O 2.39, O 2.44, O 2.53, O 2.58, O 2.66, O 2.68, O 2.98", "next_site_eV": 0.63, "neighbours_there_Å": "O 2.33, O 2.37, O 2.40, O 2.45, O 2.49, O 2.55, O 2.62, O 2.79, O 2.99", "guest_moves_Å": 0.2, "film's_largest_move_Å": 3.1, "lesser_sites_passed": 3}, {"top_eV": 5.22, "neighbours_at_the_top_Å": "O 2.26, O 2.29, O 2.38, O 2.42, O 2.42, O 2.56, O 2.96, O 3.17", "next_site_eV": 1.41, "neighbours_there_Å": "O 2.24, O 2.41, O 2.43, O 2.43, O 2.54, O 2.60, O 2.73, O 3.00", "guest_moves_Å": 3.9, "film's_largest_move_Å": 3.1, "lesser_sites_passed": 2}, {"top_eV": 5.2, "neighbours_at_the_top_Å": "O 2.16, O 2.35, O 2.38, O 2.53, O 2.53, O 2.56, O 2.68, O 3.04", "next_site_eV": 3.43, "neighbours_there_Å": "O 2.23, O 2.29, O 2.38, O 2.50, O 2.58, O 2.64, O 2.68, O 3.06", "guest_moves_Å": 1.5, "film's_largest_move_Å": 3.1, "lesser_sites_passed": 1}, {"top_eV": 5.15, "neighbours_at_the_top_Å": "O 2.23, O 2.26, O 2.29, O 2.36, O 2.46, O 2.93", "next_site_eV": 1.69, "neighbours_there_Å": "O 2.28, O 2.35, O 2.38, O 2.41, O 2.42, O 2.46, O 2.60", "guest_moves_Å": 2.3, "film's_largest_move_Å": 3.1, "lesser_sites_passed": 1}, {"top_eV": 4.6, "neighbours_at_the_top_Å": "O 2.21, O 2.23, O 2.31, O 2.37, O 2.43, O 2.71", "next_site_eV": 3.44, "neighbours_there_Å": "O 2.21, O 2.22, O 2.31, O 2.49, O 2.53, O 2.54, O 2.79, O 3.01", "guest_moves_Å": 5.2, "film's_largest_move_Å": 1.5, "lesser_sites_passed": 3}, {"top_eV": 4.41, "neighbours_at_the_top_Å": "O 2.18, O 2.24, O 2.29, O 2.48, O 2.51, O 2.52, O 2.78, O 2.98", "next_site_eV": 2.62, "neighbours_there_Å": "O 2.21, O 2.28, O 2.38, O 2.47, O 2.61, O 2.64, O 2.78, O 2.88, O 2.89", "guest_moves_Å": 0.8, "film's_largest_move_Å": 2.4, "lesser_sites_passed": 1}], "film's_bonds_changed_at_the_end": {"broken": {"Zr–O": 22}, "made": {"Zr–O": 29}}, "lasting_change_in_the_film_eV": -0.4}}, "cell 2": {"search": "7 paths that a learned potential proposed, 150 pulls and 7 bands met 98 sites and 35 converged saddles, in 9,946 force calls, of which the last 4,769 gained little or nothing.", "r²SCAN": {"lowest_site": {"film's_bonds_changed": {"broken": {"Zr–O": 5}, "made": {"Zr–O": 6}}, "neighbours_Å": "O 2.40, O 2.40, O 2.42, O 2.44, O 2.45, O 2.47, O 3.01, O 3.06, O 3.21", "guest's_Bader_charge_e": 2.2, "cell's_moment_μB": 0, "film's_strain_energy_eV": 3.85, "atoms_within_3.6_Å_of_the_guest_xyz": "O -1.67 -1.43 -0.96; O 0.91 2.13 -0.66; O 1.35 -1.36 -1.48; O -1.32 1.93 0.73; O 2.31 0.40 0.70; O 0.32 -0.23 2.44; O -1.27 0.79 -2.61; O -2.40 -0.42 1.85; O 0.00 -3.21 0.10; Zr -0.71 3.33 -0.64; Zr 1.82 1.00 2.78; O 1.63 0.92 -3.01; Zr 1.91 -2.99 -0.40"}, "highest_top": {"distance_from_the_lowest_site_Å": 3.2, "film's_bonds_changed_since_then": {"broken": {"Zr–O": 17}, "made": {"Zr–O": 14}}, "neighbours_Å": "O 2.18, O 2.29, O 2.40, O 2.41, O 2.43, O 2.63, O 2.72, O 2.85", "guest's_Bader_charge_e": 2.12, "cell's_moment_μB": 0, "film's_strain_energy_eV": 8.06, "atoms_within_3.6_Å_of_the_guest_xyz": "O -1.77 1.14 -0.57; O 2.20 0.45 -0.43; O 0.59 -0.07 2.33; O 0.81 -2.22 -0.48; O 0.18 2.14 1.14; O -2.00 -1.31 1.10; O -1.46 -1.87 -1.32; O -0.25 0.76 -2.73; Zr 1.96 1.42 2.18; Zr -0.97 -3.09 0.41; Zr -2.17 2.26 1.18; Zr -3.18 -0.83 -0.68; Zr 0.17 -2.15 -2.65; Zr 2.55 0.69 -2.44"}, "hops": [{"top_eV": 6.23, "neighbours_at_the_top_Å": "O 2.18, O 2.27, O 2.27, O 2.45, O 2.61, O 2.76, O 2.78, O 3.08", "next_site_eV": 4.63, "neighbours_there_Å": "O 2.23, O 2.27, O 2.31, O 2.42, O 2.48, O 2.52, O 2.86, O 3.02, O 3.10", "guest_moves_Å": 3.0, "film's_largest_move_Å": 3.5, "lesser_sites_passed": 3}, {"top_eV": 6.64, "neighbours_at_the_top_Å": "O 2.18, O 2.29, O 2.40, O 2.41, O 2.43, O 2.63, O 2.72, O 2.85", "next_site_eV": 2.61, "neighbours_there_Å": "O 2.24, O 2.31, O 2.40, O 2.41, O 2.46, O 2.47, O 2.61", "guest_moves_Å": 2.9, "film's_largest_move_Å": 2.7, "lesser_sites_passed": 1}, {"top_eV": 5.35, "neighbours_at_the_top_Å": "O 2.15, O 2.39, O 2.45, O 2.51, O 2.56, O 2.60, O 2.78", "next_site_eV": 1.53, "neighbours_there_Å": "O 2.27, O 2.35, O 2.40, O 2.48, O 2.49, O 2.87, O 3.04, O 3.07, O 3.25", "guest_moves_Å": 4.1, "film's_largest_move_Å": 2.9, "lesser_sites_passed": 2}, {"top_eV": 5.45, "neighbours_at_the_top_Å": "O 2.32, O 2.34, O 2.38, O 2.50, O 2.54, O 2.70, O 2.86, O 2.94, O 3.15", "next_site_eV": 4.49, "neighbours_there_Å": "O 2.27, O 2.30, O 2.39, O 2.39, O 2.46, O 2.67, O 2.81, O 2.89, O 2.90", "guest_moves_Å": 2.2, "film's_largest_move_Å": 2.8}, {"top_eV": 5.43, "neighbours_at_the_top_Å": "O 2.26, O 2.35, O 2.39, O 2.41, O 2.47, O 2.60, O 2.74", "next_site_eV": 1.76, "neighbours_there_Å": "O 2.35, O 2.38, O 2.39, O 2.44, O 2.46, O 2.53, O 2.62, O 2.70", "guest_moves_Å": 2.5, "film's_largest_move_Å": 3.3, "lesser_sites_passed": 1}, {"top_eV": 6.48, "neighbours_at_the_top_Å": "O 2.24, O 2.25, O 2.25, O 2.48, O 2.67, O 3.10", "next_site_eV": 4.85, "neighbours_there_Å": "O 2.24, O 2.34, O 2.34, O 2.40, O 2.60, O 2.80, O 2.96, O 3.29", "guest_moves_Å": 5.0, "film's_largest_move_Å": 2.9, "lesser_sites_passed": 1}], "film's_bonds_changed_at_the_end": {"broken": {"Zr–O": 26}, "made": {"Zr–O": 29}}, "lasting_change_in_the_film_eV": 2.69}}, "cell 3": {"search": "11 paths that a learned potential proposed, 362 pulls and 24 bands met 287 sites and 75 converged saddles, in 29,690 force calls, of which the last 2,692 gained little or nothing.", "r²SCAN": {"lowest_site": {"film's_bonds_changed": {"broken": {"Zr–O": 37}, "made": {"Zr–O": 39}}, "neighbours_Å": "O 2.30, O 2.44, O 2.49, O 2.52, O 2.57, O 2.85, O 2.90, O 2.90", "guest's_Bader_charge_e": 2.21, "cell's_moment_μB": 0, "highest_filled_level": {"over_the_film's_valence_edge_eV": -0.35, "share_on_the_guest": 0.0}, "film's_strain_energy_eV": 4.03, "atoms_within_3.6_Å_of_the_guest_xyz": "O 0.29 -2.24 0.41; O -0.05 1.05 2.20; O -1.73 -1.48 -1.01; O -2.43 0.30 0.58; O 1.77 1.50 -1.09; O 2.50 -1.24 -0.61; O 2.47 0.37 1.47; O 0.55 -1.00 -2.67; Zr 2.34 -0.11 -2.37; O -1.65 2.91 0.52; Zr -2.98 -0.06 -1.64; O -1.66 0.92 -2.90"}, "highest_top": {"distance_from_the_lowest_site_Å": 7.2, "film's_bonds_changed_since_then": {"broken": {"Zr–O": 24}, "made": {"Zr–O": 23}}, "neighbours_Å": "O 2.22, O 2.29, O 2.42, O 2.52, O 2.54, O 2.67, O 2.96", "guest's_Bader_charge_e": 2.15, "cell's_moment_μB": 0, "film's_strain_energy_eV": 9.14, "atoms_within_3.6_Å_of_the_guest_xyz": "O 0.85 2.00 -0.46; O 0.91 -2.03 0.56; O -1.98 -0.39 -1.33; O 1.21 -0.42 -2.17; O 1.38 0.22 2.12; O -2.13 0.61 1.49; O -1.84 -2.09 0.99; Zr 2.11 2.26 1.18; O 0.25 2.72 1.92; O -0.46 1.77 -2.80; O -0.39 -2.63 -2.08; Zr -3.29 0.84 -0.31; Zr -2.08 -2.54 -0.95; Zr 2.64 -1.46 1.87"}, "hops": [{"top_eV": 5.55, "neighbours_at_the_top_Å": "O 2.26, O 2.38, O 2.62, O 2.63, O 2.71, O 2.71, O 2.86, O 2.90, O 3.04", "next_site_eV": 2.73, "neighbours_there_Å": "O 2.21, O 2.58, O 2.59, O 2.63, O 2.71, O 2.74, O 2.82, O 2.85", "guest_moves_Å": 1.0, "film's_largest_move_Å": 3.1, "lesser_sites_passed": 2}, {"neighbours_at_the_top_Å": "O 2.22, O 2.29, O 2.42, O 2.52, O 2.54, O 2.67, O 2.96", "next_site_eV": 2.55, "neighbours_there_Å": "O 2.29, O 2.29, O 2.48, O 2.50, O 2.51, O 2.54", "guest_moves_Å": 7.7, "film's_largest_move_Å": 3.1, "lesser_sites_passed": 7}, {"top_eV": 6.0, "neighbours_at_the_top_Å": "O 2.27, O 2.33, O 2.40, O 2.43, O 2.56, O 3.08, O 3.21", "next_site_eV": 1.87, "neighbours_there_Å": "O 2.36, O 2.40, O 2.41, O 2.46, O 2.50, O 2.66, O 2.87, O 3.11, O 3.30", "guest_moves_Å": 0.2, "film's_largest_move_Å": 2.9, "lesser_sites_passed": 2}, {"top_eV": 5.22, "top_is": "the highest point of a pull or a band, as no saddle converged", "neighbours_at_the_top_Å": "O 2.08, O 2.28, O 2.51, O 2.56, O 2.61, O 2.64, O 3.00, O 3.14", "next_site_eV": 1.23, "neighbours_there_Å": "O 2.33, O 2.40, O 2.41, O 2.49, O 2.66, O 2.71, O 2.78, O 2.94, O 3.12", "guest_moves_Å": 0.4, "film's_largest_move_Å": 1.0}, {"top_eV": 6.07, "top_is": "the highest point of a pull or a band, as no saddle converged", "neighbours_at_the_top_Å": "O 2.15, O 2.28, O 2.39, O 2.57, O 2.67, O 2.87, O 3.29, O 3.30", "next_site_eV": 2.6, "neighbours_there_Å": "O 2.30, O 2.35, O 2.38, O 2.42, O 2.44, O 2.60, O 2.64, O 2.76", "guest_moves_Å": 3.9, "film's_largest_move_Å": 2.2, "lesser_sites_passed": 1}, {"top_eV": 4.7, "top_is": "the highest point of a pull or a band, as no saddle converged", "neighbours_at_the_top_Å": "O 2.22, O 2.33, O 2.41, O 2.41, O 2.43, O 2.76, O 3.16", "next_site_eV": 3.04, "neighbours_there_Å": "O 2.32, O 2.38, O 2.43, O 2.53, O 2.54, O 2.59, O 2.60, O 3.05", "guest_moves_Å": 0.7, "film's_largest_move_Å": 2.0, "lesser_sites_passed": 1}], "film's_bonds_changed_at_the_end": {"broken": {"Zr–O": 57}, "made": {"Zr–O": 56}}, "lasting_change_in_the_film_eV": 3.4}}}, "doubts": ["Some of these results are doubtful; see the notes after them."], "notes_on_the_results": {"doubts": ["In cell 2 the guest leaves the film damaged, so a lower way probably exists, which may be a collective one.", "In cell 3 the guest leaves the film damaged, so a lower way probably exists, which may be a collective one."]}, "run_times": ["further relaxations at one charge, in r²SCAN at the searches' cutoff, in our DFT code, 3 runs (109 atoms): 1,041 to 2,404 s each on 8 vCPUs (AMD EPYC, Intel Xeon).", "a stretch of the search for hops, in r²SCAN at the searches' cutoff, in our DFT code, 6 runs (109 atoms): 745 to 7,503 s each on 8 vCPUs (AMD EPYC).", "searches for saddles and their ends with a learned potential, and not DFT, 8 runs (109 atoms): 795 to 1,168 s each on one shared H100.", "saddles from proposed paths, in r²SCAN at the searches' cutoff, in our DFT code, 3 runs (109 atoms): 2,698 to 5,857 s each on 8 vCPUs (AMD EPYC).", "a stretch of the search for hops, in r²SCAN at the searches' cutoff, in our DFT code, 6 runs (109 atoms): 4,998 to 10,894 s each on 16 vCPUs (AMD EPYC, AMD EPYC 9755, Intel Xeon).", "relaxations of the film with the guest taken out, in r²SCAN at the searches' cutoff, in our DFT code, 4 runs (108 atoms): 150 to 1,184 s each on 4 vCPUs (AMD EPYC 9755, Intel Xeon).", "single points in r²SCAN, with the search for lower states, in our DFT code, 13 runs (108 to 109 atoms): 146 to 1,417 s each on 8 vCPUs (AMD EPYC, AMD EPYC 9755, Intel Xeon).", "a stretch of the search for hops, in r²SCAN at the searches' cutoff, in our DFT code, 5 runs (109 atoms): 314 to 1,046 s each on one H100.", "saddles from proposed paths, in r²SCAN at the searches' cutoff, in our DFT code (109 atoms): 58 s on one H100.", "bands that could complete a lower chain, in r²SCAN at the searches' cutoff, in our DFT code, 3 runs (109 atoms): 24 to 39 s each on one H100.", "single points in r²SCAN, then r²SCAN+rVV10, then PBEsol, with the search for lower states, in our DFT code, 8 runs (109 atoms): 119 to 373 s each on 8 vCPUs (AMD EPYC, AMD EPYC 9755, Intel Xeon).", "single points in HSE06, then DD-PBE0, with the search for lower states, in our DFT code, 7 runs (109 atoms): 157 to 455 s each on 16 vCPUs (AMD EPYC, Intel Xeon).", "single points in HSE06, then DD-PBE0, with the search for lower states, in our DFT code (109 atoms): 18 s on one H100."]}